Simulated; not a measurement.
{"reaction": "Ga(NMe2) → Ga + NMe2", "what": "Loss of NMe2 from (dimethylamido)gallium as a radical, in the gas", "ligands": {"NMe2": "dimethylamido"}, "about": "Each species is calculated as one uncharged molecule in vacuum, in its lowest form found, whatever its form in a real solid, liquid or vapour. Molecules are chosen to fill series, and some have never been made.", "series": ["Loss of NMe2 from M(NMe2) as a radical, in the gas", "Loss of X from GaX as a radical, in the gas", "Loss of NMe2 from Ga(NMe2)ₙ as a radical, in the gas"], "method": {"program": "The DFT code, in Gaussian basis sets, with all electrons and scalar relativity (X2C).", "structures": "Shapes, conformers and spins were searched with the learned potential OrbMol-v2. The lowest few of each spin were then relaxed in PBE0-D3(BJ), which also gave the harmonic vibrations. That used x2c-TZVPPall on C and H, and the energies' basis on other atoms.", "energies": "Single points on those structures, each with a search for lower electronic states, in x2c-TZVPPall (quadruple zeta from K on) with added diffuse functions, and with no counterpoise correction. Open shells are unrestricted, and so is a singlet where that lowers it. Each species has the spin that is lowest in ωB97M-V, which is the main method. ωB97M(2) is a double hybrid.", "CCSD(T)": "On restricted Hartree–Fock orbitals, in x2c-TZVPPall, plus MP2's change on going to x2c-QZVPPall with added diffuse functions. Hf to Hg instead have cc-pwCVTZ-PP and cc-pwCVQZ-PP, with core potentials. The valence is correlated, with any shells just under it, and the rest is frozen. It isn't extrapolated to a complete basis.", "thermal_terms": "An ideal gas at 1 bar, of rigid rotors with PBE0-D3(BJ)'s unscaled harmonic vibrations. The entropy of modes under about 100 cm⁻¹ is damped by Grimme's formula. Only one conformer counts, so entropies and free energies of floppy molecules are rough. All the methods share these terms, and the spin–orbit shift.", "charges_and_bond_orders": "Intrinsic charges and spin populations come from the DFT code's own form of intrinsic atomic orbitals, and bond orders are Wiberg–Mayer indices in similar orbitals.", "spin_orbit_coupling": "Only degenerate radicals' first-order lowering is counted, from their PBE0 orbitals, or for a free atom from the DFT code's built-in PBE atom."}, "check_against_measurements": "This reaction counts as unchecked, as the check had too few cases like it. On 36 measured main-group bond enthalpies (nearly all to H, halogens or alkyls, and none of them to Ga or In), ωB97M-V is off by a mean of 10 kJ/mol (3.1%), and passes the marks that were set beforehand.", "check_of_the_search": "Of 139 random reactions that were searched again, with 2.5 times the effort and other random starts, 0 of 263 species and 2 of 32 saddles came out over 4 kJ/mol lower. The largest fall in a barrier was 41 kJ/mol (13%). The reaction enthalpies moved by a mean of 0.1 kJ/mol (0.04%). That leaves out 1 whose repeat hadn't ended.", "products_less_reactants": {"enthalpy_at_298_K_kJ_per_mol": {"ωB97M-V": 298.9, "PBE0-D3(BJ)": 292.7, "r²SCAN-D4": 290.0, "ωB97M(2)": 310.4, "CCSD(T)": 308.3}, "agreement": "The 5 values agree on its sign. They span 20 kJ/mol, or 7% of ωB97M-V's.", "its_parts_kJ_per_mol": {"ωB97M-V electronic energy": 311.5, "spin–orbit shift": -7.1, "PBE0-D3(BJ) zero-point energy": -9.1, "heating to 298 K": 3.7}, "PBE0-D3(BJ)_entropy_at_298_K_J_per_mol_K": 132, "ωB97M-V_Gibbs_energy_at_1_bar_kJ_per_mol": {"298 K": 260, "500 K": 233, "700 K": 206}, "D3(BJ)_dispersion's_part_of_PBE0's_value_kJ_per_mol": 8.3}, "the_broken_bond_in_PBE0-D3(BJ)": {"ligand": "NMe2", "distances_Å": {"Ga–N": 1.873}, "bond_order": 1.04, "relaxed_force_constant_N_per_m": 276, "ligand's_intrinsic_charge_e": -0.34, "ligand's_Bader_charge_e": -0.58, "electronic_energy_to_part_the_unrelaxed_fragments_kJ_per_mol": 305, "their_relaxation_afterwards_kJ_per_mol": {"the rest": 0, "the ligand": -2}}, "ceilings_on_the_rate": {"method": "A rough ceiling, as no path was searched: the equilibrium constant, times the rate at which the two products would rejoin if every collision of hard spheres 5 Å across did so, and at most kT/h. A barrier to rejoining, a change of spin or the need to line up makes the real rate lower, perhaps by powers of ten. It's the forward rate alone, in the high-pressure limit, so a small molecule at a reactor's pressure can be far slower, and a surface far faster. The rates aren't checked against measurements, and an error of 10 kJ/mol changes one 8-fold at 300 °C. The methods share their entropies, whose error can be tenfold too, and isn't in the spread.", "200 °C": {"log10_of_the_rate_per_s": {"ωB97M-V": -16.3, "PBE0-D3(BJ)": -15.6, "r²SCAN-D4": -15.3, "ωB97M(2)": -17.5, "CCSD(T)": -17.3}, "spread_across_methods_in_powers_of_ten": 2.3, "in_ωB97M-V": {"set_by": "the products' parting", "ΔH_kJ_per_mol": 300, "log10_of_the_prefactor_of_exp(−ΔH/RT)_per_s": 16.9}}, "300 °C": {"log10_of_the_rate_per_s": {"ωB97M-V": -10.5, "PBE0-D3(BJ)": -10.0, "r²SCAN-D4": -9.7, "ωB97M(2)": -11.6, "CCSD(T)": -11.4}, "spread_across_methods_in_powers_of_ten": 1.9, "in_ωB97M-V": {"set_by": "the products' parting", "ΔH_kJ_per_mol": 301, "log10_of_the_prefactor_of_exp(−ΔH/RT)_per_s": 16.9}}, "400 °C": {"log10_of_the_rate_per_s": {"ωB97M-V": -6.5, "PBE0-D3(BJ)": -6.0, "r²SCAN-D4": -5.8, "ωB97M(2)": -7.4, "CCSD(T)": -7.2}, "spread_across_methods_in_powers_of_ten": 1.6, "in_ωB97M-V": {"set_by": "the products' parting", "ΔH_kJ_per_mol": 301, "log10_of_the_prefactor_of_exp(−ΔH/RT)_per_s": 16.9}}}, "species": [{"species": "Ga(NMe2)", "name": "(dimethylamido)gallium", "formula": "C2H6GaN", "spin": "singlet", "spins_tried": ["singlet", "triplet"], "starts_relaxed": {"by the learned potential": 22, "by DFT, until clearly higher": 2}, "in_PBE0-D3(BJ)": {"bonds_to_the_centre": [{"ligand": "NMe2", "count": 1, "distances_Å": {"Ga–N": 1.873}, "bond_order": 1.04, "relaxed_force_constant_N_per_m": 276, "ligand's_intrinsic_charge_e": -0.34}], "centre's_charge_e": {"intrinsic": 0.34, "Bader": 0.58}, "dipole_moment_D": 0.62, "highest_filled_level_eV": -6.02, "orbital_gap_eV": 4.78, "zero_point_energy_kJ_per_mol": 211.9, "entropy_at_298_K_J_per_mol_K": 316, "strongest_harmonic_infrared_bands_[cm⁻¹,km/mol]": [[532, 48], [981, 128], [2965, 237], [2997, 100], [3063, 62]], "atoms_Å": "Ga 0.000 0.000 0.000; C -1.549 2.207 -1.123; N -0.278 1.735 -0.646; C 0.758 2.729 -0.715; H -1.504 2.527 -2.175; H -2.306 1.418 -1.055; H -1.917 3.064 -0.540; H 1.705 2.329 -0.336; H 0.517 3.620 -0.116; H 0.936 3.071 -1.745"}}, {"species": "Ga", "name": "gallium atom", "formula": "Ga", "spin": "doublet", "⟨S²⟩_in_ωB97M-V": 0.753, "spins_tried": ["doublet", "quartet"], "in_PBE0-D3(BJ)": {"centre's_intrinsic_spin_population": 1.0, "dipole_moment_D": 0.0, "highest_filled_level_eV": -3.76, "orbital_gap_eV": 1.87, "zero_point_energy_kJ_per_mol": 0.0, "entropy_at_298_K_J_per_mol_K": 169, "atoms_Å": "Ga 0.000 0.000 0.000"}}, {"species": "NMe2", "name": "dimethylaminyl radical", "formula": "C2H6N", "smiles": "C[N]C", "spin": "doublet", "⟨S²⟩_in_ωB97M-V": 0.754}], "run_times": ["search over shapes, conformers and spins, with the learned potential OrbMol-v2, 2 runs (9 to 10 atoms): 11 to 19 s each on 4 vCPUs (AMD EPYC).", "PBE0-D3(BJ) relaxations and vibrations, in the DFT code, 3 runs (1 to 10 atoms): 8 to 100 s each on 4 vCPUs (AMD EPYC).", "single points in four functionals, with PBE0's charges and bond orders, in the DFT code, 3 runs (1 to 10 atoms): 12 to 61 s each on 4 vCPUs (AMD EPYC).", "CCSD(T) in a triple-zeta basis, and MP2 in a quadruple-zeta one, in the DFT code, 2 runs (9 to 10 atoms): 28 to 38 s each on 8 vCPUs (AMD EPYC).", "CCSD(T) in a triple-zeta basis, and MP2 in a quadruple-zeta one, in the DFT code (1 atoms): 7 s on 4 vCPUs (AMD EPYC).", "PBE0-D3(BJ) single points of the two unrelaxed fragments, in the DFT code (1 atoms): 9 s on 4 vCPUs (AMD EPYC)."]}